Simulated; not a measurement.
{"formula": "Pd2Te2Se", "space_group": "P2_1/m", "property": "relaxed structure and formation energy", "method": {"name": "r²SCAN", "program": "dft", "known_error": "On compounds other than oxides and halides in our tests, it missed measured formation enthalpies by 0.06 eV per atom and volumes by 1.6% on average. Its competing phases and elements may have used any of our builds. Put on one zero, their energies agreed within 0.13 meV per atom in nine of ten, but about one magnetic run in fifty ended in another state."}, "notes": ["A learned potential took the relaxation's first steps, and DFT finished it. No distortion of lower symmetry was looked for, except any that an order of spins or orbitals brings, so the crystal may be unstable against one.", "The values with spin–orbit coupling rest on a further run, with no atom moved. All the others leave it out.", "The hull is built from a list of measured and predicted phases of these elements, in the same method. Most of those were relaxed by a learned potential and then loosely by DFT, which in a few left the potential's cell as it was.", "In our tests the cohesive energies of 22 transition metals missed by 0.4 eV per atom on average, and a compound carries its elements' errors in proportion.", "The states at the Fermi level are averaged over about 0.1 eV.", "A label such as Pd1 counts that element's sites, in the structure's order.", "Our list of phases has no other structure of this formula, so none was compared."], "structure": {"cell": {"a": 5.737, "b": 3.855, "c": 10.356, "beta": 92.65}, "sites": [["Pd", "2e", 0.001, 0.25, 0.1687], ["Pd", "2e", 0.7521, 0.25, 0.4146], ["Te", "2e", 0.2566, 0.25, 0.4097], ["Te", "2e", 0.7526, 0.25, 0.9367], ["Se", "2e", 0.2805, 0.25, 0.7544]], "relaxed_in": "r²SCAN", "before_relaxation": {"source": "a calculated one from the Alexandria database", "space_group": "P2_1/m", "cell": {"a": 5.717, "b": 3.892, "c": 10.391, "beta": 92.77}, "sites": [["Pd", "2e", 0.0059, 0.25, 0.1693], ["Pd", "2e", 0.7537, 0.25, 0.4138], ["Te", "2e", 0.2589, 0.25, 0.4107], ["Te", "2e", 0.746, 0.25, 0.9378], ["Se", "2e", 0.2793, 0.25, 0.7562]]}}, "values": {"formation_energy_eV_per_atom": -0.306, "energy_above_hull_meV_per_atom": 50, "cohesive_energy_eV_per_atom": 3.36, "band_gap_eV": 0.0, "states_at_fermi_level_per_eV_per_atom": 0.47, "unenhanced_sommerfeld_coefficient_mJ_per_K2_per_mol_of_atoms": 1.11, "density_g_per_cm3": 7.94, "volume_Å3_per_atom": 22.88, "magnetic_order": "none", "formation_energy_with_spin_orbit_eV_per_atom": -0.302, "band_gap_with_spin_orbit_eV": 0.0, "states_at_fermi_level_with_spin_orbit_per_eV_per_atom": 0.48, "dimensions_of_bonding": 3, "is_polar": false, "nearest_neighbours_Å": {"Pd–Se": 2.6, "Pd–Te": 2.65}, "neighbours": {"Pd1": "4 Te (2 at 2.66, 1 at 2.74 and 1 at 2.84 Å), 2 Se at 2.66 Å and 1 Pd at 2.98 Å [PdTe₄Se₂ octahedron, angles 85 to 96°]", "Pd2": "2 Se at 2.60 Å, 4 Te (2 at 2.65, 1 at 2.84 and 1 at 2.90 Å) and 1 Pd at 2.98 Å [PdSe₂Te₄ octahedron, angles 85 to 95°]", "Te1": "5 Pd (2 at 2.65, 2 at 2.84 and 1 at 2.90 Å)", "Te2": "3 Pd (2 at 2.66 and 1 at 2.74 Å)", "Se": "4 Pd (2 at 2.60 and 2 at 2.66 Å)"}, "lowest_mixture_of_other_formulas": [{"formula": "PdTe2", "space_group": "P-3m1", "share_of_atoms": 0.6, "formation_energy_eV_per_atom": -0.334, "structure_is_from": "the Materials Project"}, {"formula": "PdSe", "space_group": "P4_2/m", "share_of_atoms": 0.4, "formation_energy_eV_per_atom": -0.389, "structure_is_from": "the Materials Project"}], "energy_above_that_mixture_meV_per_atom": 50}, "notes_on_the_results": {"notes": ["Through its 4 Te and 2 Se, Pd1 shares a face with 1 Pd, edges with 4 Pd, and corners with 5 Pd (Pd–Se/Te–Pd 119 to 135°). Through its 4 Te and 2 Se, Pd2 shares a face with 1 Pd, edges with 6 Pd, and corners with 7 Pd (Pd–Se/Te–Pd 119 to 178°).", "The formation energy is relative to fcc Pd (ferromagnetic in r²SCAN, unlike the real metal; the moments lower that metal by about 10 meV per Pd atom), trigonal Te and trigonal Se.", "No lower state came from starting with parallel or opposed spins."]}, "run_times": {"relaxation_and_ground_state": ["The learned potential PET-MAD, first guess at the structure, which DFT may not use (10 atoms): 15 s on 4 vCPUs (AMD EPYC).", "r²SCAN single point, 4 runs (10 atoms): from 18 s (140 k-points, light settings) to 23 s (168 k-points, light settings) on 4 vCPUs (AMD EPYC), summing to 79 s.", "r²SCAN single point, 9 runs: from 6 s (10 atoms, 140 k-points, spin-polarised, light settings) to 21 s (20 atoms, 84 k-points, spin-polarised, light settings) on 16 vCPUs (AMD EPYC), summing to 1.9 min.", "r²SCAN relaxation (10 atoms, 160 k-points, 6 steps): 17 s on 16 vCPUs (AMD EPYC).", "r²SCAN single point with band energies (10 atoms, 192 k-points, bands at 288 k-points): 18 s on 16 vCPUs (AMD EPYC).", "r²SCAN single point with density of states (10 atoms, 80 k-points, 640-point k-mesh for the density of states): 10 s on 16 vCPUs (AMD EPYC).", "r²SCAN+SOC single point with density of states (10 atoms, 80 k-points, 640-point k-mesh for the density of states): 44 s on 16 vCPUs (AMD EPYC).", "Together these used 60 vCPU-minutes."]}}